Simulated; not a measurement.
{"formula": "Y6WO12", "space_group": "R-3", "property": "Seebeck coefficient against doping and temperature", "of": {"carriers": "holes"}, "method": {"name": "Boltzmann equation at a constant relaxation time, on HSE06's bands with spin–orbit coupling, as our own script fitted them to its levels and r²SCAN's", "program": "The DFT code and BoltzTraP2 26.3.1", "known_error": "In our only tests with gaps over 1 eV in r²SCAN, on three oxides and TiCoSb, whose gaps reach 2.2 eV, it fell short of all 14 measured coefficients, typically by a third."}, "notes": ["BoltzTraP2 interpolated the bands from 164 k-points that symmetry leaves distinct, and misses further points near the edges by about 1 meV.", "Each mass is that of one parabolic band with as many holes and the same conductivity or Seebeck coefficient.", "The values without an axis are for grains of all orientations side by side.", "While one sign of carrier conducts, the coefficient depends on how the relaxation time changes with energy, and not on its length. The second set of values has scattering in proportion to the density of states, which in doped crystals missed measurements by more, nearly always falling short, and sometimes had the wrong sign.", "Doping only moves the Fermi level in the static crystal's bands, which is crude at 10²¹ per cm³. Phonon drag and polarons are left out, and whether the crystal can be so doped or so heated isn't calculated.", "The remaining notes are on the crystal's structure and ground state.", "In a wide-gap oxide of Ti, V, Nb, Ta, Mo or W, the gap in r²SCAN is typically 0 to 15% below the measured edge of absorption, by our tests."], "caution": "Some of these results are doubtful; see the notes after them.", "values": {"net_doping_per_cm3": [1e+18, 1e+19, 1e+20, 1e+21], "seebeck_coefficient_microvolt_per_K": {"300 K": [767, 569, 371, 179], "600 K": [825, 627, 428, 230], "900 K": [849, 651, 452, 252]}, "seebeck_coefficient_with_scattering_by_density_of_states_microvolt_per_K": {"300 K": [714, 516, 320, 141], "600 K": [819, 621, 424, 232], "900 K": [865, 667, 469, 273]}, "seebeck_coefficient_by_axis_microvolt_per_K": {"a": {"300 K": [767, 569, 371, 179], "600 K": [824, 625, 427, 228], "900 K": [845, 646, 448, 248]}, "c": {"300 K": [766, 568, 370, 179], "600 K": [834, 636, 438, 241], "900 K": [870, 672, 474, 276]}}, "conductivity_over_relaxation_time_1e18_per_ohm_m_s": {"300 K": [0.007, 0.07, 0.69, 6.0], "600 K": [0.0045, 0.045, 0.45, 4.2], "900 K": [0.0035, 0.035, 0.35, 3.3]}, "conductivity_over_relaxation_time_by_axis_1e18_per_ohm_m_s": {"a": {"300 K": [0.0088, 0.088, 0.87, 7.7], "600 K": [0.0057, 0.057, 0.56, 5.3], "900 K": [0.0043, 0.043, 0.43, 4.1]}, "c": {"300 K": [0.0032, 0.032, 0.32, 2.8], "600 K": [0.0021, 0.021, 0.21, 2.0], "900 K": [0.0018, 0.018, 0.18, 1.7]}}, "fermi_level_below_the_valence_band_top_eV": {"300 K": [-0.18, -0.12, -0.06, 0.01], "600 K": [-0.41, -0.29, -0.17, -0.04], "900 K": [-0.65, -0.47, -0.29, -0.11]}, "conductivity_mass_in_electron_masses": {"300 K": [4.0, 4.1, 4.1, 4.7], "600 K": [6.3, 6.3, 6.3, 6.7], "900 K": [8.1, 8.1, 8.1, 8.5]}, "seebeck_mass_in_electron_masses": {"300 K": [8.3, 8.3, 8.3, 8.0], "600 K": [6.5, 6.5, 6.5, 6.2], "900 K": [5.2, 5.2, 5.2, 5.0]}, "highest_power_factor_over_relaxation_time_1e10_W_per_m_K2_s": {"300 K": 19, "600 K": 22, "900 K": 21}, "doping_at_that_power_factor_per_cm3": {"300 K": 1e+21, "600 K": 1e+21, "900 K": 1e+21}, "seebeck_coefficient_at_that_power_factor_microvolt_per_K": {"300 K": 182, "600 K": 230, "900 K": 252}, "gap_of_these_bands_eV": 4.47}, "structure": {"cell": {"a": 9.762, "c": 9.323}, "sites": [["Y", "18f", 0.0419, 0.2546, 0.6439], ["W", "3a", 0, 0, 0], ["O", "18f", 0.0318, 0.2234, 0.4002], ["O", "18f", 0.0377, 0.1825, 0.8878]], "relaxed_in": "r²SCAN", "starting_structure": "a measured one from the Crystallography Open Database"}, "ground_state": {"method": "r²SCAN", "program": "dft", "energy_above_hull_meV_per_atom": 0, "magnetic_order": "none"}, "notes_on_the_results": {"notes": ["The bands are r²SCAN's, corrected by a fit to HSE06's own levels at 36 k-points. Near the edges the fit misses a point that is left out of it by about 3 meV, on average.", "The bands have a gap of 4.47 eV, against a gap of 3.40 eV in r²SCAN with spin–orbit coupling.", "Within 0.3 eV of their top, the valence bands have maxima at a point near k = (0.45, −0.4, 0.15) (6 valleys), at Γ (one valley, 0.16 eV lower) and at the zone-boundary point k = (0, 1, 0.5) (one valley, 0.29 eV lower). Here k is in the reciprocal axes of the conventional cell. Valleys with a barrier of under 15 meV between them count as one.", "The highest power factor is sought among the dopings of 10¹⁷ to 10²¹ per cm³ that give the coefficient the carriers' own sign, and leave the Fermi level within 0.5 eV of the gap. At 600 and 900 K it is still rising at one of those limits."]}, "run_times": {"this_property": ["r²SCAN+SOC single point with band energies, 5 runs (19 atoms, 54 k-points): from 43 s (bands at 6 k-points) to 2.5 min (bands at 76 k-points) on 16 vCPUs, summing to 6.9 min.", "Gaussian-process model of a hybrid's correction to the bands, 3 runs: 2 s each on 4 vCPUs (Intel Xeon), summing to 6 s.", "HSE06+SOC single point with band energies, 4 runs (19 atoms, 3×3×3 k-mesh, light settings): from 3.2 min (bands at 6 k-points) to 14 min (bands at 9 k-points) on 32 vCPUs (AMD EPYC), summing to 26 min.", "BoltzTraP2, band interpolation and Boltzmann transport (19 atoms, 15 bands, 164 irreducible k-points): 5 s on 4 vCPUs (Intel Xeon).", "BoltzTraP2, band interpolation and search for valleys (19 atoms, 15 bands, 164 irreducible k-points): 2 s on 4 vCPUs (Intel Xeon).", "Together these used 16 vCPU-hours."]}}